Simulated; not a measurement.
{"formula": "BaCa2Y6O12", "space_group": "P-6", "property": "electronic permittivity and Born charges", "method": {"name": "HSE06 perturbation theory, with the ions held, on the structure from r²SCAN", "program": "dft", "known_error": "In our tests of HSE06 on 19 crystals without moments, the electronic permittivity was typically 2% from the measured one, and at worst 35% too low."}, "notes": ["The indices and the reflectance, at normal incidence, hold well below the gap and above the vibrations, and the polarisability is by Clausius and Mossotti's relation. A single permittivity is a mean over directions, and the single index and the reflectance follow from the mean electronic permittivity. The principal indices are listed lowest first, and the birefringence is their spread.", "Tensors have x along a and y in the plane of a and b, and a Born tensor is that of the atom at its site's listed position, with a row for each direction of the field. An element's sites are numbered in the structure's order.", "The structure's stability wasn't tested in HSE06.", "The remaining notes are on the crystal's structure and ground state.", "The gap in r²SCAN is typically 20 to 30% too narrow, by our tests."], "structure": {"cell": {"a": 10.207, "c": 3.379}, "sites": [["Ba", "1a", 0, 0, 0], ["Ca", "1c", "1/3", "2/3", 0], ["Ca", "1f", "2/3", "1/3", 0.5], ["Y", "3j", 0.0008, 0.3481, 0], ["Y", "3k", 0.3471, 0.3467, 0.5], ["O", "3j", 0.1125, 0.8051, 0], ["O", "3j", 0.5288, 0.3922, 0], ["O", "3k", 0.1315, 0.5261, 0.5], ["O", "3k", 0.2777, 0.0985, 0.5]], "relaxed_in": "r²SCAN", "starting_structure": "a calculated one from the Materials Project"}, "values": {"electronic_permittivity": 3.73, "refractive_index": 1.93, "principal_refractive_indices": [1.921, 1.921, 1.949], "birefringence": 0.028, "reflectance_below_the_gap": 0.101, "electronic_polarisability_Å3_per_formula_unit": 34.6, "electronic_permittivity_tensor": [[3.69, 0, 0], [0, 3.69, 0], [0, 0, 3.8]], "born_charges_e": [{"site": "Ba", "mean": 2.72, "tensor": [[3.04, 0.04, 0], [-0.04, 3.04, 0], [0, 0, 2.07]]}, {"site": "Ca1", "mean": 2.46, "tensor": [[2.43, 0.01, 0], [-0.01, 2.43, 0], [0, 0, 2.52]]}, {"site": "Ca2", "mean": 2.46, "tensor": [[2.38, 0.04, 0], [-0.04, 2.38, 0], [0, 0, 2.62]]}, {"site": "Y1", "mean": 3.71, "tensor": [[3.58, -0.28, 0], [-0.25, 3.64, 0], [0, 0, 3.9]]}, {"site": "Y2", "mean": 3.67, "tensor": [[3.31, 0.13, 0], [0.18, 3.69, 0], [0, 0, 4.0]]}, {"site": "O1", "mean": -2.53, "tensor": [[-2.19, -0.41, 0], [-0.41, -2.85, 0], [0, 0, -2.56]]}, {"site": "O2", "mean": -2.44, "tensor": [[-2.34, -0.06, 0], [-0.04, -2.41, 0], [0, 0, -2.57]]}, {"site": "O3", "mean": -2.43, "tensor": [[-2.27, 0.1, 0], [0.07, -2.43, 0], [0, 0, -2.58]]}, {"site": "O4", "mean": -2.52, "tensor": [[-2.35, 0.41, 0], [0.42, -2.61, 0], [0, 0, -2.59]]}]}, "ground_state": {"method": "r²SCAN", "program": "dft", "energy_above_hull_meV_per_atom": 39, "magnetic_order": "none"}, "run_times": {"this_property": ["HSE06 single point (21 atoms, 20 k-points): 23 s on 16 vCPUs (Intel Xeon).", "HSE06 DFPT permittivity and Born charges with their ground state (21 atoms, 20 k-points, further k-points of its own for the field's response): 2.0 min on 16 vCPUs (Intel Xeon).", "Together these used 38 vCPU-minutes."]}}